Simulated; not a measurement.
{"formula": "CaAl2O4", "space_group": "Pnma", "property": "large polarons", "method": {"name": "r²SCAN, by Fröhlich's model and Feynman's solution of it, from the band masses, the Born charges and the vibrations at Γ", "program": "dft", "known_error": "In our tests on six simple semiconductors and halides, the electrons' coupling lay within 20% of the value that follows from measurements in five (listed by Devreese, arXiv:cond-mat/0004497) and was half of it in CuCl (whose measured phonon we took from memory), and holes, edges of d or f bands and compounds of Pb, Bi or Po weren't tested."}, "notes": ["Masses are in electron masses, at the polar phonons' energy from each band edge, and α is the Fröhlich coupling. The model leaves out short-range forces, which can trap a carrier whatever its α.", "The remaining notes are on the crystal's structure and ground state.", "The measured crystal that matches it was made under high pressure, and may be only metastable at normal pressure.", "A real form can lie above another if it is made at high pressure or temperature. DFT can also misrank two forms, as r²SCAN puts rutile above anatase, and hcp Co above bcc.", "The gap in r²SCAN is typically 20 to 30% too narrow, by our tests."], "caution": "The crystal's structure or ground state is in some doubt; see the notes after the results.", "values": {"electron_frohlich_coupling": 2.58, "electron_polaron_binding_meV": 251, "electron_polaron_mass_m_e": 1.7, "hole_frohlich_coupling": 4.25, "hole_polaron_binding_meV": 426, "hole_polaron_mass_m_e": null, "mean_longitudinal_polar_phonon_meV": 94}, "structure": {"cell": {"a": 8.906, "b": 2.867, "c": 10.312}, "sites": [["Ca", "4c", 0.2421, 0.25, 0.1559], ["Al", "4c", 0.0617, 0.25, 0.3891], ["Al", "4c", 0.0814, 0.25, 0.8973], ["O", "4c", 0.0774, 0.25, 0.5719], ["O", "4c", 0.2967, 0.25, 0.8466], ["O", "4c", 0.3857, 0.25, 0.5196], ["O", "4c", 0.4738, 0.25, 0.2845]], "relaxed_in": "r²SCAN", "starting_structure": "a measured one from the Crystallography Open Database"}, "ground_state": {"method": "r²SCAN", "program": "dft", "energy_above_hull_meV_per_atom": 31, "magnetic_order": "none"}, "notes_on_the_results": {"notes": ["ε∞ is 3.34 and ε₀ is 11.2, and 1/ε∞ − 1/ε₀, as a mean over directions, is 0.210. The longitudinal polar modes that screen most lie at about 97 meV.", "Electrons, at Γ: the conductivity mass is 0.93, and α uses ⟨√m⟩² = 1.0. Summed over the polar modes, α is 2.58, and with a mean phonon of 94 meV the length √(ħ/2mω) is 6.3 Å. The polaron is bound by 251 meV, and its mass is 1.7. With the band's anisotropy, the coupling adds to the polaron's mass, to first order, as α = 3.01 would in a round band. By direction and band, the masses run from about 0.47 to 2.2 or more, so one mass stands for them only roughly.", "Holes, at Γ: the conductivity mass is 2.8, and α uses ⟨√m⟩² = 2.8. Summed over the polar modes, α is 4.25, and with a mean phonon of 94 meV the length √(ħ/2mω) is 3.8 Å. The polaron is bound by 426 meV, and its mass is 12. With the band's anisotropy, the coupling adds to the polaron's mass, to first order, as α = 6.03 would in a round band. By direction and band, the masses run from about 0.58 to 7.9 or more, so one mass stands for them only roughly. The polaron's mass counts as no value, since at so strong a coupling it rises steeply with any error in α, and the carrier may trap itself.", "Each band within 0.12 eV of an edge is calculated out to 0.4 Å⁻¹ from it, and interpolated smoothly between the calculated directions. The conductivity mass is from the carriers' mean squared speed in those bands, by Boltzmann's weights. Their kT is set to two fifths of the phonons' energy, so that a parabolic band's current would be carried at that energy.", "For the coupling and the range of masses, a band is taken as a parabola in each direction, which understates α and the polaron's mass where it flattens further out. Where it doesn't reach the phonons' energy, the parabola is fitted where it comes nearest to that, and is rough. In the coupling, a split-off band counts by its Boltzmann factor at 300 K, or is left out if it's over 0.04 eV away and flat in some direction. A polaron's mass is the conductivity mass times the factor that Feynman's whole solution gives for the ellipsoid that best fits its band.", "The remaining notes are on the crystal's structure and ground state.", "The crystal lies 31 meV per atom above another structure of this formula, one from the Materials Project in space group P2_1/m."]}, "run_times": {"this_property": ["r²SCAN DFPT Γ-point phonons, permittivity and Born charges with their ground state (28 atoms, 40 k-points, 160-point k-mesh for the field's response in a reduced basis): 3.5 min on 16 vCPUs (AMD EPYC).", "r²SCAN single point with band energies (28 atoms, 40 k-points, bands at 56 k-points): 8 s on 16 vCPUs (AMD EPYC).", "Together these used 58 vCPU-minutes."]}}